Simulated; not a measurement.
{"formula": "RbFe(SeO4)2", "space_group": "P321", "property": "Bader charges", "method": {"name": "r²SCAN+U (U = 2.5 eV on Fe), with Bader's analysis of the density", "program": "our DFT code", "known_error": "In our tests on over 100 crystals, our DFT code's and VASP's mean charges of an element differed by 0.01 e in the median, and by about 0.3 e at most, in perchlorates, where our DFT code's match a calculation with all the electrons."}, "notes": ["A Bader charge is not an oxidation state: in a salt it's usually smaller, and in an alloy it also counts how the atoms share the space.", "Our own script averages the atoms' charges, and gives any maximum of the density on a bond between two like atoms of a non-metal or metalloid to those atoms.", "The remaining notes are on the crystal's structure and ground state.", "A real form can lie above another if it is made at high pressure or temperature. DFT can also misrank two forms, as r²SCAN puts rutile above anatase, and hcp Co above bcc.", "In our tests on oxides, the gap in r²SCAN with a U missed measured ones by 0.5 eV on average, and was about as often too wide as too narrow.", "r²SCAN+U can choose the wrong magnetic order, or give one to a crystal that really has none."], "caution": "The crystal's structure or ground state is in some doubt; see the notes after the results.", "structure": {"cell": {"a": 5.11, "c": 8.518}, "sites": [["Rb", "1a", 0, 0, 0], ["Fe", "1b", 0, 0, 0.5], ["Se", "2d", "1/3", "2/3", 0.2847], ["O", "2d", "1/3", "2/3", 0.095], ["O", "6g", 0.0699, 0.7384, 0.3478]], "relaxed_in": "r²SCAN+U (U = 2.5 eV on Fe)", "starting_structure": "a calculated one from the Materials Project"}, "values": {"mean_charges_e": {"Rb": 0.91, "Fe": 2.06, "Se": 3.01, "O": -1.12}, "mean_basin_volumes_Å3": {"Rb": 26.7, "Fe": 8.1, "Se": 8.5, "O": 16.8}}, "ground_state": {"method": "r²SCAN+U", "program": "our DFT code", "energy_above_hull_meV_per_atom": 48, "magnetic_order": "ferromagnetic", "kind_of_order_is_decided_in_this_method": false}, "notes_on_the_results": {"notes": ["The basins leave out 3% of the cell, where the density is under 0.001 electrons per bohr³.", "The remaining notes are on the crystal's structure and ground state.", "The crystal lies 48 meV per atom above another structure of this formula, one from Alexandria in space group R-3.", "The magnetic order is undecided, since the lowest states are too close to rank with confidence."]}, "run_times": {"this_property": ["Our DFT code, r²SCAN+U single point with Bader charges (12 atoms, 288 k-points, spin-polarised): 66 s on 4 vCPUs (AMD EPYC)."]}}